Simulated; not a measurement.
{"step": "CH2CHCH2* → CH2CHCH* + H*", "face": "PtSi(011)", "about": "Part of a network of reactions for the thermal atomic layer deposition of PtSi on itself. The slab was cut from the crystal at rev-vdW-DF2's lattice (a = 5.657, b = 3.626, c = 5.967 Å), and is 8.2 Å thick, with its lowest 50% of atoms held and Si outermost. In rev-vdW-DF2 it had the lowest surface energy of 37 endings of 9 low-index faces that aren't polar, each in its smallest cell, at chemical potentials midway between those of the film's equilibria with its two neighbouring solids. In rev-vdW-DF2's tests of this slab with Cl, CO and an adatom, a finer k-mesh than the energies' moved an energy of adsorption by up to 0.02 eV (1.4%), and more held layers by 0.11 eV (9.7%), where the percentages are of those energies' mean size.", "method": "Plane-wave PAW DFT in our DFT code. rev-vdW-DF2 made the structures and vibrations, from starts that learned potentials proposed, and r²SCAN+rVV10, optB88-vdW and RPBE are single points on those structures. optB88-vdW is close kin to rev-vdW-DF2, so their agreement shows little, and RPBE has no dispersion, so it binds large fragments too weakly. A star marks what is adsorbed. Each fragment is alone in its cell on a clean face, where a film that grows is crowded and rough. Energies are electronic, with no zero-point energy unless they say so. The slab is Pt48Si48, with its lowest 48 atoms held, in a cell of 1.58 nm² by 25 Å, with a dipole correction. Its k-mesh is 2×2 shifted for structures and 2×2 shifted for energies, which are extrapolated from a Gaussian smearing of 0.2 eV. Each energy had a search for lower electronic states. rev-vdW-DF2's also tested for a magnet, and the other methods have spin only where it found one. Wavenumbers are with the slab held still, so by the reduced mass the stretch of a bond to one of its atoms is too low, by up to about half where that atom is much the lighter. Reactants and products are each at their lowest found, and apart, from runs that aren't among those timed here. Atoms count as bonded within 1.22 times the sum of their covalent radii plus 0.1 Å, and hollows of different stacking aren't told apart.", "search": "The learned potential PET-MAD began 18 scans and 40 guesses with the bonds half made, and refined the lowest, which it also tried at 24 other places. Another learned potential climbed from 32 copies of the lowest tops. DFT tried 3 of the lowest paths, and a lower one may exist. Moves between sites and conformers are taken to be faster than the step. One calculator jumped between all these structures, which is the likely cause of any warning on its trajectory's energy.", "known_errors": ["Against 15 barriers of small molecules on Ru, Rh, Ir and NiAl, derived from measurements (three are those of functionals that match molecular beams, one of them RPBE), the mean absolute error was 0.41 eV (46% of the mean size) in rev-vdW-DF2, 0.50 (55%) in r²SCAN+rVV10, 0.35 (39%) in optB88-vdW and 0.16 (18%) in RPBE. On average rev-vdW-DF2 put the 7 from the gas 0.56 eV (77%) too low, the 5 splittings on the surface 0.29 eV (31%) too low and the 3 recombinations 0.28 eV (22%) too high. In rev-vdW-DF2, 29 differences between them of over 0.2 eV (0.87 on average) were 58% off, and 86% had the right sign. So rev-vdW-DF2 missed our pass mark (0.2 eV and 25%, with differences under 50% off and 85% right in sign). RPBE met it. Trends between faces are barely tested. No measured case had a halogen, a precursor or a large ligand, or was on Mo or a silicide.", "A random 162 steps were searched again on PET-MAD alone, about three times as hard and from another seed. In rev-vdW-DF2 its top was over 0.1 eV lower (about 14% of a typical barrier) in 24, and that much higher in 11. Only 10 of the lower ones were converged saddles that lead to the products, and those were at most 0.5 eV lower.", "As a test of the program alone, VASP made r²SCAN+rVV10 single points on the same structures for 1099 steps of smaller fragments without spin. Its barriers differed from our DFT code's by a mean 0.004 eV (0.6% of their mean size), and by at most 0.03."], "outcome": "The top is a saddle that was converged on DFT's forces, with a negative curvature along its mode. DFT relaxations from its two sides gave the structures before and after it. Those could stop at 0.05 eV/Å, so either may be a shelf and no true minimum.", "top_above_the_reactants_eV": {"rev-vdW-DF2": 1.1, "r²SCAN+rVV10": 1.17, "optB88-vdW": 1.1, "RPBE": 1.05, "range": "0.12 eV, 11% of their mean size (0.07 eV without RPBE)"}, "reaction_energy_eV": {"rev-vdW-DF2": -0.36, "r²SCAN+rVV10": -0.49, "optB88-vdW": -0.44, "RPBE": -0.53, "range": "0.17 eV, 37% of their mean size (0.13 eV without RPBE)", "signs": "agree"}, "rates": {"about": "By transition-state theory, at kT/h over the highest in free energy of the top and the two sides, with no tunnelling, diffusion or count of equivalent paths. Where two fragments meet, a constant is per site, and is to be multiplied by both coverages. The adsorbate's atoms vibrate harmonically on a rigid slab, with imaginary modes and those under 50 cm⁻¹ raised to that, which understates the entropy of what is loosely bound.", "°C": [200, 300, 400], "forward": {"rev-vdW-DF2_zero_point_change_to_the_top_eV": -0.17, "rev-vdW-DF2_prefactor_over_the_top_at_300_°C_per_s": "1.0e+13", "log10_rate_constant_per_s": {"rev-vdW-DF2": [3.0, 4.8, 6.1], "r²SCAN+rVV10": [2.3, 4.2, 5.6], "optB88-vdW": [3.1, 4.9, 6.1], "RPBE": [3.6, 5.3, 6.5], "range": [1.3, 1.1, 0.9], "range_without_RPBE": [0.8, 0.7, 0.5]}}, "backward": {"rev-vdW-DF2_zero_point_change_to_the_top_eV": -0.08, "rev-vdW-DF2_prefactor_over_the_top_at_300_°C_per_s": "3.6e+12", "log10_rate_constant_per_s": {"rev-vdW-DF2": [-2.1, 0.5, 2.3], "r²SCAN+rVV10": [-4.3, -1.3, 0.8], "optB88-vdW": [-3.0, -0.3, 1.7], "RPBE": [-3.4, -0.6, 1.4], "range": [2.2, 1.8, 1.5], "range_without_RPBE": [2.2, 1.8, 1.5]}}}, "in_rev-vdW-DF2": {"apart": {"CH2CHCH2*": "C to 1 Si (×2); C to 1 Pt", "CH2CHCH*": "C to 1 Si (×2)", "H*": "H to 1 Si"}, "along_the_path": {"before": {"eV_against_the_top_on_the_structures_mesh": -1.03, "parting_C6–H8_Å": 1.1, "bonded": "C to 1 Si (×2)"}, "top": {"eV_against_the_top_on_the_structures_mesh": 0.0, "parting_C6–H8_Å": 1.41, "bonded": "C to 1 Si (×2); H to 1 Pt"}, "after": {"eV_against_the_top_on_the_structures_mesh": -0.63, "parting_C6–H8_Å": 2.96, "bonded": "C to 1 Si (×2); H to 1 Pt"}}, "at_the_top": {"bonds_to_the_slab_Å": {"C1–Si(s)": [1.97], "C6–Si(s)": [1.92], "H8–Pt(s)": [1.84]}, "own_bonds_Å": {"C1–H2": 1.11, "C1–H3": 1.1, "C1–C4": 1.47, "C4–H5": 1.09, "C4–C6": 1.4, "C6–H7": 1.1}, "bader_charge_e": -0.98, "bader_charges_e": {"C1": -0.58, "H2": 0.07, "H3": 0.04, "C4": 0.01, "H5": 0.04, "C6": -0.7, "H7": 0.06, "H8": 0.09}, "work_function_eV": {"clean": 5.07, "with_it": 4.56}, "d_band_centre_of_the_bonded_atoms_when_clean_eV": -3.52, "largest_move_of_a_slab_atom_Å": 0.14, "wavenumbers_cm-1": "704i 119 172 214 361 420 467 594 655 742 830 912 955 1031 1098 1114 1199 1305 1379 1432 2873 3004 3017 3041", "structure_Å": "C1 0.00 0.00 1.79; H2 -0.63 0.90 1.60; H3 -0.55 -0.66 2.47; C4 1.32 0.36 2.32; H5 1.56 -0.04 3.32; C6 2.39 0.95 1.63; H7 3.32 1.05 2.20; H8 2.59 -0.09 0.69; Si(s) 0.00 -0.66 -0.06; Si(s) 2.33 1.88 -0.05; Pt(s) 2.23 -0.52 -1.06"}}, "run_times": ["a search for a fragment's poses with the learned potential PET-MAD (104 atoms): 653 s on 16 vCPUs (Intel Xeon).", "a search for a step's saddles with the learned potential PET-MAD (104 atoms): 1,389 s on 16 vCPUs (Intel Xeon).", "rev-vdW-DF2 search for a saddle and its ends in our DFT code, with the learned potential PET-MAD choosing the steps, 2 runs (104 atoms): 843 to 1,113 s each on 16 vCPUs (AMD EPYC, Intel Xeon).", "rev-vdW-DF2 relaxation of a slab in our DFT code (96 atoms): 43 s on 16 vCPUs (AMD EPYC).", "rev-vdW-DF2 single point on a slab in our DFT code, with a search for lower electronic states, 3 runs (96 to 104 atoms): 25 to 975 s each on 16 vCPUs (AMD EPYC, Intel Xeon).", "r²SCAN+rVV10 single point on a slab in our DFT code, with a search for lower electronic states, 2 runs (96 to 104 atoms): 137 to 401 s each on 16 vCPUs (AMD EPYC, Intel Xeon).", "optB88-vdW single point on a slab in our DFT code, with a search for lower electronic states, 2 runs (96 to 104 atoms): 42 to 103 s each on 16 vCPUs (AMD EPYC, Intel Xeon).", "RPBE single point on a slab in our DFT code, with a search for lower electronic states, 2 runs (96 to 104 atoms): 25 to 73 s each on 16 vCPUs (AMD EPYC, Intel Xeon).", "searches for saddles and their ends with a learned potential, and not DFT (104 atoms): 8 s on one shared H100.", "rev-vdW-DF2 force constants of an adsorbate by finite differences in our DFT code, 2 runs (104 atoms): 1,370 to 2,011 s each on 16 vCPUs (Intel Xeon)."]}